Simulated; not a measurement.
{"formula": "Cs2HfF6", "space_group": "P-3m1", "property": "the electronic and static permittivities, Born charges and optical vibrations at Γ", "method": {"name": "the dielectric response, starting from the crystal as relaxed in HSE06+D3", "program": "our DFT code", "run_in": "HSE06+D3", "as_run": ["Our DFT code calculated the response to a field and the vibrations at Γ by perturbation theory in HSE06+D3, for the relaxed crystal."], "by_quantity": ["birefringence: HSE06+D3, of the electrons alone, at long wavelengths; in size", "refractive index: HSE06+D3, of the electrons alone, at long wavelengths"], "in_general": "Perturbation theory gives the electronic permittivity and, except in most magnets, the Born charges. Where it can't take the ground state's functional, another stands in. Harmonic vibrations give the ions' part. Against measurements, r²SCAN's electronic permittivity was typically 5% off (HSE06's 2%), at worst 31% high or 66% low, and the top frequency 3%. Across 120 crystals, r²SCAN's static permittivity was typically 4% off below 20, and 21% above. Our DFT code gives the electrons' response and force constants. A repeat uses VASP. Our own scripts take slopes where runs give only forces or Berry phases, impose symmetry and sum rules, find the modes, and apply Gonze and Lee's formulas."}, "notes": ["Our DFT code calculated the response to a field and the vibrations at Γ by perturbation theory in HSE06+D3, for the relaxed crystal."], "values": {"electronic_permittivity": 2.19, "static_permittivity": 7.4, "refractive_index": 1.481, "birefringence": 0.023, "lowest_optical_vibration_at_Γ_in_cm⁻¹": 57, "highest_vibration_at_Γ_without_the_longitudinal_shift_in_cm⁻¹": 587, "highest_vibration_at_Γ_with_the_longitudinal_shift_in_cm⁻¹": 587}, "structure": {"cell": {"a": 6.359, "c": 4.959}, "sites": [["Cs", "2d", "1/3", "2/3", 0.3051], ["Hf", "1a", 0, 0, 0], ["F", "6i", 0.1518, 0.8482, 0.7777]], "relaxed_in": "HSE06+D3", "starting_structure": "a measured one from the Crystallography Open Database"}, "notes_on_the_results": {"notes": ["Electronic permittivity ε∞, with the ions held: 2.21 in the plane of a and b and 2.15 along c, with a mean of 2.19. Well below the gap and above the vibrations, the mean gives a refractive index of 1.481, and the birefringence is 0.023, with the lower index for a field along c.", "Born charges in e, as means over directions: Cs +1.36, Hf +4.40, F −1.19 (principal values −1.86, −0.92 and −0.79).", "Static permittivity, with the ions free and the cell held: 7.24 in the plane of a and b and 7.57 along c, with a mean of 7.35. Of the 5.16 that the ions add to the mean, 2.23 comes from the vibration at 79 cm⁻¹ (kinetic energy 52% Cs, 25% Hf and 23% F), 1.10 from that at 66 cm⁻¹ (52% Cs, 29% Hf and 18% F) and 0.73 from that at 201 cm⁻¹ (72% F and 27% Hf). The polar vibrations' mean frequency, weighted by what each adds and taken over inverse squares, is 89 cm⁻¹.", "Optical vibrations at Γ, without the longitudinal shift, in cm⁻¹: 57, 66*, 67 (×2), 68, 78 (×2), 79* (×2), 140* (×2), 156, 163*, 201* (×2), 235 (×2), 249, 467*, 473* (×2), 479 (×2), 587. Those marked * are infrared-active. The lowest one's kinetic energy is 100% Cs, and the highest one's 100% F. With the field that a long polar wave brings, the polar vibrations reach 536 cm⁻¹ at most, so the highest frequency is still the 587 of one that isn't polar."]}, "run_times": {"this_calculation": ["Our DFT code, HSE06+D3 DFPT Γ-point phonons with their ground state (9 atoms, 60 k-points): 6.0 min on 16 vCPUs (AMD EPYC).", "Our DFT code, HSE06 single point (9 atoms, 18 k-points): 21 s on 16 vCPUs (AMD EPYC).", "Our DFT code, HSE06 DFPT permittivity and Born charges with their ground state (9 atoms, 18 k-points): 81 s on 16 vCPUs (Intel Xeon).", "Together these used 2.0 vCPU-hours."]}}